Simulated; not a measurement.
{"formula": "Rb2NaZnBi2", "space_group": "Ibam", "property": "relaxed structure and formation energy", "method": {"name": "r²SCAN+rVV10", "program": "our DFT code", "known_error": "On compounds with a large volume per atom in our tests, it missed measured formation enthalpies by 0.06 eV per atom and volumes by 1.7% on average. Its competing phases and elements may have used any of our builds. Put on one zero, their energies agreed within 0.13 meV per atom in nine of ten, but about one magnetic run in fifty ended in another state."}, "notes": ["A learned potential took the relaxation's first steps, and DFT finished it. No distortion of lower symmetry was looked for, except any that an order of spins or orbitals brings, so the crystal may be unstable against one.", "The values with spin–orbit coupling rest on a further run, with no atom moved and the spins started along c. All the others leave it out. In our tests on six compounds, our DFT code and VASP differed by 0.01 eV per atom on average in the coupling's effect on the formation energy.", "The hull is built from a list of measured and predicted phases of these elements, in the same method. Most of those were relaxed by a learned potential and then loosely by DFT, which in a few left the potential's cell as it was.", "Without spin–orbit coupling, which lowers free atoms of Tl, Pb, Bi and Po, the cohesive energy is too high.", "The states at the Fermi level are averaged over about 0.1 eV.", "The formation energy is relative to bcc Rb, bcc Na, hcp Zn and rhombohedral Bi.", "Our list of phases has no other structure of this formula, so none was compared."], "caution": "Some of these results are doubtful; see the notes after them.", "values": {"formation_energy_eV_per_atom": -0.383, "energy_above_hull_meV_per_atom": 49, "cohesive_energy_eV_per_atom": 1.98, "band_gap_eV": 0.0, "states_at_fermi_level_per_eV_per_atom": 0.56, "unenhanced_sommerfeld_coefficient_mJ_per_K2_per_mol_of_atoms": 1.32, "density_g_per_cm3": 5.25, "volume_Å3_per_atom": 35.72, "magnetic_order": "ferromagnetic", "kind_of_order_is_decided_in_this_method": false, "net_moment_μB_per_formula_unit": 0.69, "formation_energy_with_spin_orbit_eV_per_atom": -0.423, "band_gap_with_spin_orbit_eV": 0.0, "dimensions_of_bonding": 3, "is_polar": false, "nearest_neighbours_Å": {"Zn–Bi": 2.83, "Na–Bi": 3.18, "Rb–Bi": 3.65}, "neighbours": {"Rb": "6 Bi at 3.65 to 4.32 Å, 2 Na at 3.72 Å, 2 Zn at 3.80 Å and 4 Rb (2 at 4.48 and 2 at 4.54 Å)", "Na": "4 Bi at 3.18 Å, 2 Na at 3.57 Å, 2 Zn at 3.66 Å and 4 Rb at 3.72 Å", "Zn": "4 Bi at 2.83 Å, 2 Zn at 3.57 Å, 2 Na at 3.66 Å and 4 Rb at 3.80 Å", "Bi": "2 Zn at 2.83 Å (78° apart), 2 Na at 3.18 Å and 5 Rb at 3.65 to 4.05 Å [1 more Rb at 4.32 Å]"}, "lowest_mixture_of_other_formulas": [{"formula": "RbZnBi", "space_group": "P6_3/mmc", "share_of_atoms": 0.381, "formation_energy_eV_per_atom": -0.362, "structure_is_from": "Alexandria"}, {"formula": "Rb6ZnBi5", "space_group": "Pmmn", "share_of_atoms": 0.286, "formation_energy_eV_per_atom": -0.462, "structure_is_by_analogy": true}, {"formula": "Na3Bi", "space_group": "P6_3/mmc", "share_of_atoms": 0.222, "formation_energy_eV_per_atom": -0.495, "structure_is_from": "the Materials Project"}, {"formula": "Rb4ZnBi2", "space_group": "C222_1", "share_of_atoms": 0.111, "formation_energy_eV_per_atom": -0.47, "structure_is_by_analogy": true}], "energy_above_that_mixture_meV_per_atom": 49}, "structure": {"cell": {"a": 7.322, "b": 16.378, "c": 7.15}, "sites": [["Rb", "8j", 0.2391, 0.1679, 0], ["Na", "4a", 0, 0, 0.25], ["Zn", "4b", 0.5, 0, 0.25], ["Bi", "8j", 0.2105, 0.4049, 0]], "relaxed_in": "r²SCAN+rVV10", "before_relaxation": {"source": "a calculated one from the Alexandria database", "space_group": "Ibam", "cell": {"a": 7.457, "b": 16.746, "c": 7.311}, "sites": [["Rb", "8j", 0.2413, 0.1671, 0], ["Na", "4a", 0, 0, 0.25], ["Zn", "4b", 0.5, 0, 0.25], ["Bi", "8j", 0.2101, 0.4056, 0]]}}, "notes_on_the_results": {"notes": ["The magnetic order is undecided, since a rougher run with opposed spins, which are slight within the atomic spheres, ended near or below parallel spins and wasn't followed up. DFT often gives a metal weak moments that the real one lacks, so this one's may not be real.", "Its states at the Fermi level have no value with spin–orbit coupling, since the ground state and the further runs with it and without it don't all have the same net moment, which may or may not be the coupling's doing.", "The moments vanish in a run with spin–orbit coupling, so the magnetic order that is given may exist only without it."]}, "run_times": {"relaxation_and_ground_state": ["The learned potential PET-MAD, first guess at the structure, which DFT may not use (12 atoms): 10 s on 4 vCPUs (Intel Xeon).", "Our DFT code, r²SCAN+rVV10 single point, 2 runs (12 atoms): 13 s (75 k-points, light settings) and 24 s (24 k-points, spin-polarised) on 4 vCPUs (Intel Xeon).", "Our DFT code, r²SCAN+rVV10 single point, 8 runs (spin-polarised, light settings): from 10 s to 35 s (both of those: 12 atoms, 75 k-points) on 16 vCPUs (Intel Xeon), summing to 2.3 min.", "Our DFT code, r²SCAN+rVV10 relaxation, 3 runs (12 atoms): from 15 s (200 k-points, 4 steps) to 27 s (200 k-points, spin-polarised, 2 steps) on 16 vCPUs (Intel Xeon), summing to 69 s.", "Our DFT code, r²SCAN+rVV10 single point with band energies, 2 runs (12 atoms, 200 k-points, spin-polarised): 14 s (bands at 15 k-points) and 40 s (bands at 108 k-points) on 16 vCPUs.", "Our DFT code, r²SCAN+rVV10 single point with density of states (12 atoms, 48 k-points, 384-point k-mesh for the density of states, spin-polarised): 29 s on 16 vCPUs (Intel Xeon).", "Our DFT code, r²SCAN+rVV10+SOC single point with density of states, 2 runs (12 atoms, 48 k-points, 384-point k-mesh for the density of states): 80 to 85 s each on 16 vCPUs (Intel Xeon).", "Our DFT code, r²SCAN+rVV10+SOC single point with density of states (12 atoms, 48 k-points, 384-point k-mesh for the density of states): 4.8 min on 32 vCPUs (Intel Xeon).", "Together these used 4.6 vCPU-hours."]}}